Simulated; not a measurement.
{"step": "Rh(EtCp)(chd)* → Rh(EtCp)* + chd*", "covered_by": "NH*, 14 in the cell, or 7.9 a nm²", "abbreviations": {"EtCp": "ethylcyclopentadienyl, C7H9", "chd": "1,3-cyclohexadiene, C6H8"}, "face": "Rh(211)", "about": "Part of a network of reactions for the thermal atomic layer deposition of Rh on itself. The slab was cut from the crystal at rev-vdW-DF2's lattice (a = 3.811 Å), and is 8.4 Å thick, with its lowest 50% of atoms held. It has (111) terraces three atoms wide, between (100) steps. In rev-vdW-DF2's tests of this slab with Cl, CO and an adatom, a finer k-mesh than the energies' moved an energy of adsorption by up to 0.02 eV (1.3%), a wider cell (where the site was the same) by 0.006 eV (0.4%), and more held layers by 0.03 eV (1.7%), where the percentages are of those energies' mean size. The clean slab has no moment in rev-vdW-DF2, but r²SCAN+rVV10 has a magnetic state that is 2 meV an atom lower, which isn't used.", "method": "Plane-wave PAW DFT in our DFT code. rev-vdW-DF2 made the structures and vibrations, from starts that learned potentials proposed, and r²SCAN+rVV10, optB88-vdW and RPBE are single points on those structures. optB88-vdW is close kin to rev-vdW-DF2, so their agreement shows little. RPBE has no dispersion, so it binds large fragments too weakly, to the slab and to each other. A star marks what is adsorbed. Energies are electronic, with no zero-point energy unless they say so. PET-MAD ran with D3 dispersion. The slab is Rh120, with its lowest 60 atoms held, in a cell of 1.78 nm² by 27.5 Å, with a dipole correction. Its k-mesh is 2×2 shifted for structures and 2×2 shifted for energies, which are extrapolated from a Gaussian smearing of 0.2 eV. Each energy had a search for lower electronic states. rev-vdW-DF2's also tested for a magnet, and the other methods have spin only where it found one. In a bond or a structure the slab's atoms are marked (s) and the layer's (l), and z is from the slab's highest atom under the layer alone. Atoms count as bonded within 1.22 times the sum of their covalent radii plus 0.1 Å, and hollows of different stacking aren't told apart. Wavenumbers are with the slab held still, so by the reduced mass the stretch of a bond to one of its atoms is too low, by up to about half where that atom is much the lighter. The layer is held still too, so the stretch of a heavy atom's bond to one of its light atoms can be several times too low. The layer's copies are spectators, and whatever the equation names is added to them. Every structure has that same count, which stay whole on the slab but are arranged anew, and its energy is taken against the layer alone, as its own search arranged it, which needn't be the lowest way. What is added can squeeze the spectators into the rest of a small cell, which can cost more than on a wide face at this coverage. Only a metal atom that is added, bare or in a complex, may bond to spectators, and not if one of its ligands is their like. Any other bond to one counts as another species, and so as another step. Whether such a layer would form, or last at a process's temperature, isn't tested here. Each reactant and product is at its lowest found, in a cell of its own with the whole layer. But Rh(EtCp)(chd)* was sought by landing the free molecule, so a lower form may lie behind a barrier. A path may pass through such a form, and the values still count from the given one.", "the_layer_alone_in_rev-vdW-DF2": {"copies_by_their_bonds": {"N to 3 Rh": 10, "N to 4 Rh": 4}}, "search": "The learned potential PET-MAD began 32 scans, tried tops in 160 further arrangements of the spectators, and refined the lowest. DFT tried 2 of its lowest paths, and a lower one may exist. Moves between sites, of the spectators too, are taken to be faster than the step.", "known_errors": ["Against 15 barriers of small molecules on Ru, Rh, Ir and NiAl, derived from measurements (three are those of functionals that match molecular beams, one of them RPBE), the mean absolute error was 0.41 eV (46% of the mean size) in rev-vdW-DF2, 0.50 (55%) in r²SCAN+rVV10, 0.35 (39%) in optB88-vdW and 0.16 (18%) in RPBE. On average rev-vdW-DF2 put the 7 from the gas 0.56 eV (77%) too low, the 5 splittings on the surface 0.29 eV (31%) too low and the 3 recombinations 0.28 eV (22%) too high. In rev-vdW-DF2, 29 differences between them of over 0.2 eV (0.87 on average) were 58% off, and 86% had the right sign. So rev-vdW-DF2 missed our pass mark (0.2 eV and 25%, with differences under 50% off and 85% right in sign). RPBE met it. Trends between faces are barely tested. No measured case had a halogen, a precursor or a large ligand, or was on Mo or a silicide.", "In all 26 whole reactions that were checked against tabulated enthalpies (of metal halides, carbonyls and RuO₄), all four methods put the way from the gaseous precursor to the film too far uphill, by a mean 1.6 to 1.9 eV a molecule (47% to 57% of the mean size). Their spread doesn't show this error, and how it's shared among the steps is unknown.", "That check is of clean faces. Among spectators only two values were checked, water's binding among O on Ru and CO's barrier to burning among O on Rh (with 0.44 of a layer, against the measured 0.5), and the mean absolute error was 0.18 eV (20% of the mean size) in rev-vdW-DF2, 0.33 (37%) in r²SCAN+rVV10, 0.18 (21%) in optB88-vdW and 0.27 (30%) in RPBE. These are too few for a pass.", "A lower arrangement may exist. A fragment that is no step's reactant has seldom had such a start.", "Of 161 random states and tops on covered faces, a search twice as long from another seed found one lower by over 0.1 eV for 29 (18%), by 1.12 eV at most, and only a higher one for 25. It found one for 1 of the 2 that had none.", "In 14 random cases with no spin in the narrower cells, VASP's r²SCAN+rVV10 gave the saddles' heights over their two ends within 0.008 eV of this program's on average (1.0% of their mean size), and 0.04 eV at worst."], "outcome": "The top is a saddle that was converged on DFT's forces, with a negative curvature along its mode. DFT relaxations from its two sides gave the structures before and after it. Those could stop at 0.05 eV/Å, so either may be a shelf and no true minimum.", "top_above_the_reactants_eV": {"covered": {"rev-vdW-DF2": 1.05, "r²SCAN+rVV10": 0.75, "optB88-vdW": 0.97, "RPBE": 2.76, "range": "2.01 eV, 145% of their mean size (0.30 eV without RPBE)"}, "clean": {"rev-vdW-DF2": 0.13, "r²SCAN+rVV10": 0.15, "optB88-vdW": 0.06, "RPBE": 0.04}}, "top_above_the_free_molecule_eV": {"covered": {"rev-vdW-DF2": 0.02, "r²SCAN+rVV10": -0.64, "optB88-vdW": -0.23, "RPBE": 3.58, "range": "4.22 eV, 378% of their mean size (0.66 eV without RPBE)", "signs": "differ, but only by RPBE's"}, "clean": {"rev-vdW-DF2": -3.49, "r²SCAN+rVV10": -4.09, "optB88-vdW": -3.5, "RPBE": -0.41}}, "rise_of_the_top_from_the_clean_face_eV": {"rev-vdW-DF2": 3.51, "r²SCAN+rVV10": 3.45, "optB88-vdW": 3.27, "RPBE": 3.99, "range": "0.72 eV, 20% of their mean size (0.24 eV without RPBE)", "signs": "agree"}, "rates": {"about": "By transition-state theory, at kT/h over the highest in free energy of the top and the two sides, with no tunnelling, diffusion or count of equivalent paths. Where two fragments meet, a constant is per site, and is to be multiplied by both coverages. The adsorbate's atoms vibrate harmonically on a rigid slab, with imaginary modes and those under 50 cm⁻¹ raised to that, which understates the entropy of what is loosely bound. They leave out the layer's own vibrations and the entropy of its arrangements. The products apart have no energy here, so no rise to them is counted.", "°C": [200, 300, 400], "forward": {"rev-vdW-DF2_zero_point_change_to_the_top_eV": -0.18, "rev-vdW-DF2_prefactor_over_the_top_at_300_°C_per_s": "9.7e+10", "log10_rate_constant_per_s": {"rev-vdW-DF2": [1.6, 3.3, 4.5], "r²SCAN+rVV10": [4.9, 6.0, 6.8], "optB88-vdW": [2.5, 4.1, 5.2], "RPBE": [-16.6, -11.7, -8.3], "range": [21.5, 17.7, 15.1], "range_without_RPBE": [3.3, 2.7, 2.3]}}, "from_the_gas": {"about": "Of an ideal gas that is trapped at every collision, and then either leaves or takes this step, on 15 sites a nm². It assumes a free way to where the path begins, which may be a ready hole in the layer, so the real chance may be orders of magnitude lower.", "collisions_per_site_and_s_at_10_Pa": [4900.0, 4400.0, 4100.0], "log10_chance_per_collision_if_the_way_in_is_free": {"rev-vdW-DF2": [-5.8, -5.8, -5.8], "r²SCAN+rVV10": [0.0, -0.3, -1.0], "optB88-vdW": [-3.1, -3.7, -4.0], "RPBE": [-43.7, -37.1, -32.5], "range": [43.7, 36.8, 31.5], "range_without_RPBE": [5.8, 5.5, 4.8]}}}, "in_rev-vdW-DF2": {"apart": {"Rh(EtCp)(chd)*": "no bond to the slab"}, "along_the_path": {"before": {"eV_against_the_top_on_the_structures_mesh": -0.07, "parting_Rh1–C30_Å": 2.25, "bonded": "Rh to 5 Rh; C to 1 Rh (×5)"}, "top": {"eV_against_the_top_on_the_structures_mesh": 0.0, "parting_Rh1–C30_Å": 2.59, "bonded": "Rh to 5 Rh; C to 1 Rh (×5)"}, "after": {"eV_against_the_top_on_the_structures_mesh": -0.47, "parting_Rh1–C30_Å": 3.17, "bonded": "Rh to 5 Rh; C to 1 Rh (×6)"}}, "at_the_top": {"bonds_to_the_slab_Å": {"Rh1–Rh(s)": [2.62, 2.63, 2.63, 2.66, 2.71], "C9–Rh(s)": [2.15], "C10–Rh(s)": [2.24], "C18–Rh(s)": [2.22], "C20–Rh(s)": [2.26], "C22–Rh(s)": [2.17]}, "own_bonds_Å": {"C2–C6": 1.52, "C6–C9": 1.52, "C9–C10": 1.49, "C10–C12": 1.44, "Rh1–C14": 2.44, "C12–C14": 1.39, "Rh1–C16": 2.16, "C9–C16": 1.49, "C14–C16": 1.45, "C18–C20": 1.46, "C20–C22": 1.43, "C22–C24": 1.52, "C24–C27": 1.55, "C18–C30": 1.43, "C27–C30": 1.5}, "bader_charge_e": -0.39, "bader_charges_e": {"Rh1": 0.17, "C2": 0.01, "C6": 0.07, "C9": -0.07, "C10": -0.11, "C12": -0.03, "C14": -0.1, "C16": -0.1, "C18": -0.08, "C20": -0.11, "C22": -0.07, "C24": 0.05, "C27": 0.02, "C30": -0.1}, "work_function_eV": {"the_layer_alone": 3.48, "with_it": 3.65}, "wavenumbers_cm-1": "180i 77 93 95 101 113 125 145 161 168 170 183 184 204 223 264 274 306 316 330 334 404 408 493 517 543 562 574 669 682 685 727 764 778 786 801 810 839 847 855 860 893 915 953 954 980 993 1023 1035 1040 1044 1057 1101 1106 1117 1151 1169 1202 1218 1242 1253 1293 1305 1313 1319 1341 1348 1354 1368 1376 1401 1403 1404 1422 1425 1430 2604 2841 2858 2883 2893 2928 2937 2944 2950 2952 3001 3007 3014 3038 3061 3071 3091", "to_the_nearest_spectators_Å": ["H13–H(l) 2.12", "H7–H(l) 2.12", "H21–H(l) 2.15"], "structure_Å": "Rh1 0.00 0.00 0.59; C2 -4.14 -1.08 2.54; H3 -5.04 -1.31 3.12; H4 -4.31 -1.37 1.49; H5 -3.32 -1.72 2.90; C6 -3.81 0.41 2.65; H7 -4.66 0.99 2.24; H8 -3.74 0.68 3.72; C9 -2.53 0.90 1.99; C10 -2.29 2.38 2.02; H11 -3.04 3.01 2.52; C12 -0.91 2.57 2.40; H13 -0.45 3.54 2.57; C14 -0.29 1.34 2.61; H15 0.69 1.22 3.09; C16 -1.23 0.27 2.35; H17 -1.23 -0.68 2.88; C18 2.00 -2.54 1.15; H19 1.10 -3.13 0.98; C20 3.22 -3.34 1.30; H21 3.08 -4.43 1.24; C22 4.36 -2.87 2.03; H23 4.98 -3.64 2.51; C24 4.18 -1.61 2.86; H25 5.12 -1.05 2.96; H26 3.92 -1.96 3.89; C27 3.08 -0.65 2.37; H28 3.54 -0.06 1.52; H29 2.85 0.10 3.15; C30 1.83 -1.32 1.86; H31 0.92 -1.23 2.47; Rh(s) -0.37 1.40 -1.70; Rh(s) 0.22 -1.25 -1.70; Rh(s) 2.09 0.50 -0.93; Rh(s) -2.43 0.79 -0.15; Rh(s) -1.81 -1.76 -0.16; Rh(s) -3.01 3.33 0.13; Rh(s) 2.60 -2.11 -0.94; Rh(s) 5.00 -2.93 -0.04; H(l) 1.02 4.61 1.48; H(l) -5.28 2.87 1.49; H(l) 1.18 -5.27 0.66"}}, "notes": ["Rh(EtCp)(chd)* is bound differently on the clean face (Rh to 5 Rh; C to 1 Rh (×4); C to 2 Rh), so the two faces' values are of unlike states.", "In RPBE the reactant lies above the free molecule at this structure, so barriers and rates from that state mean little there."], "doubts": ["The barrier to getting through the layer from the gas has no estimate here, and may be what limits this step.", "Some of these results are doubtful; see the notes after them."], "notes_on_the_results": {"doubts": ["Rh(EtCp)(chd)* on the clean face has a ring that lies on the slab, and holds its Rh by only one carbon, so it's well on the way to splitting."]}, "run_times": ["a search for a fragment's layers with the learned potential PET-MAD (200 atoms): 6,459 s on 16 vCPUs (Intel Xeon).", "anneals by molecular dynamics, and relaxations with a learned potential, and not DFT (148 atoms): 104 s on one shared H100.", "relaxations with a learned potential, and not DFT (148 atoms): 1 s on one shared H100.", "rev-vdW-DF2 relaxation of a slab in our DFT code, 4 runs (148 atoms): 178 to 219 s each on 16 vCPUs (AMD EPYC).", "rev-vdW-DF2 single point on a slab in our DFT code, with a search for lower electronic states, 4 runs (148 to 179 atoms): 104 to 732 s each on 16 vCPUs (AMD EPYC).", "a search for a fragment's poses with the learned potential PET-MAD (151 atoms): 2,870 s on 16 vCPUs (Intel Xeon).", "a search for a step's saddles with the learned potential PET-MAD, 2 runs (151 to 179 atoms): 4,608 to 6,284 s each on 16 vCPUs (AMD EPYC).", "a search for a fragment's poses among spectators with the learned potential PET-MAD (179 atoms): 3,174 s on 16 vCPUs (Intel Xeon).", "rev-vdW-DF2 search for a saddle and its ends in our DFT code, with the learned potential PET-MAD choosing the steps (179 atoms): 5,222 s on 16 vCPUs (Intel Xeon).", "r²SCAN+rVV10 single point on a slab in our DFT code, with a search for lower electronic states, 2 runs (148 to 179 atoms): 378 to 802 s each on 16 vCPUs (Intel Xeon).", "optB88-vdW single point on a slab in our DFT code, with a search for lower electronic states, 2 runs (148 to 179 atoms): 132 to 161 s each on 16 vCPUs (AMD EPYC, Intel Xeon).", "RPBE single point on a slab in our DFT code, with a search for lower electronic states, 2 runs (148 to 179 atoms): 94 to 277 s each on 16 vCPUs (AMD EPYC, Intel Xeon).", "rev-vdW-DF2 force constants of an adsorbate by finite differences in our DFT code, 6 runs (179 atoms): 1,727 to 5,819 s each on 16 vCPUs (AMD EPYC, Intel Xeon)."]}